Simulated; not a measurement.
{"material": "amorphous SiO₂/largely crystalline HfO₂ with an oxide layer of 75% Ba and 25% Lu", "family": "dipole layers between amorphous silica and largely crystalline hafnia", "design": {"dopant": "Ba", "codopant": "Lu", "share": 25}, "added_cations_1e14_per_cm2": {"Ba": 5.44, "Lu": 1.81}, "method": "Learned potentials made this structure. NEP89 quenched the two films, and PET-MAD relaxed them, and then, with every mass set to 25 u, melted the middle of the stack at 5000 K, held it at 3200 K for 4.5 ps, cooled it to 1400 K in 9 ps and then to 100 K, and relaxed it. r²SCAN at 500 eV (PAW, Γ point, dipole correction) then relaxed it for up to 12 steps, towards 0.12 eV/Å. Atoms tagged 0 stayed where the potentials put them, and those tagged 2 moved as one body. The undoped stacks' and crystalline oxides' values were calculated beforehand in the DFT code, with the same PAW files. A threshold shift is the vacuum step of a blank, which is the same stack with a layer of HfO₂, less this stack's.", "check_against_measurements": "This method missed its check: for six elements, differences between mean shifts were 0.32 V off, where 0.25 was allowed and predicting no change gives 0.44. That supports a large change's direction, and not its size. The other quantities are unchecked. No measured shift was compared for Ba. No measured shift was compared for Lu.", "limits": "There is no silicon channel, gate metal or fixed charge, and the layer was put at the interface by hand. The potentials have no explicit long-range electrostatics. PET-MAD's energies favour large dipoles more than r²SCAN's do, so it probably exaggerates differences between layers. The slab's free faces can set its gap. The melt's height is fixed by an assumed volume for each oxide, which the added thickness mostly repeats.", "note": "This is one small glass. Its step scatters from glass to glass by 0.6 to 1.2 V, depending on the layer, so only the mean of many is a prediction. A state's shares are as the DFT code divides it among the atoms, and another division would give other shares.", "zero_of_the_shifts": "The blank only adds HfO₂ to HfO₂, which should shift nothing, yet its vacuum step lies 0.26 ± 0.05 V from that of the stack with no layer, for an unknown cause. So the zero of these shifts is unsure by about that much, and those from the blank were mostly more negative than the measured ones.", "threshold_shift_of_all_cells_V": {"mean": -1.091, "standard_error": 0.083, "cells": 128, "mean_from_the_stack_with_no_layer": -0.827}, "r2SCAN": {"vacuum_step_hafnia_less_silica_eV": -1.018, "slab_gap_eV": 4.291, "highest_filled_state_shares": {"O": 0.95, "Si": 0.02, "Hf": 0.0, "Ba": 0.02, "Lu": 0.0}, "lowest_empty_state_shares": {"O": 0.4, "Si": 0.0, "Hf": 0.6, "Ba": 0.0, "Lu": 0.0}, "threshold_shift_V": -0.405, "largest_force_left_eV_per_angstrom": 0.112, "dopants": {"Ba": {"effective_coordination_number": 5.43, "oxygen_bond_angstrom": 2.74, "share_of_its_oxygens_on_Si": 0.81, "share_of_its_oxygens_on_Hf": 0.37}, "Lu": {"effective_coordination_number": 5.1, "oxygen_bond_angstrom": 2.168, "share_of_its_oxygens_on_Si": 0.45, "share_of_its_oxygens_on_Hf": 0.55}}, "Si_O_Si_bridges": 39, "oxygens_on_one_Si": 18, "O_O_bonds": 0}, "structure_from_the_learned_potentials": {"cell_angstrom": [10.5, 10.5, 30.0], "elements": "O O Si O O O O O O Si Si O Si Si Si O O O Si O O O Si O O O Si Si O O Si O O O Si O Si O O Si O O O O O Si O Si O Si Si O O Si Si Si O O O O O Si O O O O Si Si O O O O Hf Hf O Hf O O Hf O Hf O O Hf Hf O Hf O Hf O O O O O O Hf O O O O O Hf O Hf O O Hf Hf O O Hf O O O O O O O O O Hf O O O O Hf O O Hf Hf Hf O O Hf O Hf Hf O O O O O Hf O O O Ba O O Lu O Ba O Lu Ba O O Ba O Ba Ba", "tags": "10000100011111010100010000011110100100011101110110011100100100010010101011121212111122212122221111112211112121212221212212112212111122222222112211111111111111111", "positions_angstrom": [[4.973, 4.074, 10.383], [2.27, 1.735, 8.637], [4.449, 5.534, 6.44], [8.019, 7.15, 5.447], [8.524, 3.012, 6.672], [10.395, 1.893, 10.676], [5.318, 6.712, 5.699], [0.569, 9.319, 8.887], [6.514, 10.289, 7.937], [2.982, 0.815, 9.74], [4.096, 6.967, 15.817], [6.114, 8.764, 10.234], [2.358, 2.03, 13.494], [0.562, 0.73, 11.586], [6.81, 8.898, 8.755], [5.653, 2.537, 12.408], [5.598, 1.404, 6.074], [8.352, 9.021, 9.341], [6.651, 0.181, 6.339], [6.735, 7.722, 7.645], [9.37, 0.597, 8.091], [0.88, 1.378, 13.031], [8.494, 4.187, 7.784], [1.124, 5.967, 8.563], [9.398, 8.479, 7.138], [2.342, 7.92, 7.416], [1.857, 1.486, 7.05], [9.901, 3.467, 10.42], [3.081, 2.936, 12.178], [0.016, 7.741, 13.411], [8.429, 0.385, 17.055], [7.057, 4.287, 8.485], [3.287, 0.793, 13.91], [2.818, 5.676, 6.346], [5.484, 4.293, 8.829], [3.558, 7.604, 14.415], [4.62, 2.615, 6.572], [8.17, 0.663, 5.902], [8.886, 5.684, 7.368], [6.99, 9.202, 11.678], [5.886, 8.999, 12.832], [5.893, 3.418, 15.886], [1.88, 10.378, 6.818], [7.502, 0.221, 11.639], [10.375, 7.218, 10.737], [1.016, 6.133, 10.215], [4.791, 5.529, 8.035], [9.903, 8.201, 11.988], [4.308, 1.447, 10.375], [1.972, 9.331, 8.051], [1.638, 6.504, 7.096], [1.944, 3.198, 14.511], [10.33, 9.794, 11.683], [4.51, 2.776, 11.343], [9.27, 1.555, 6.768], [6.573, 7.714, 6.025], [2.382, 6.541, 10.944], [0.367, 1.914, 6.491], [4.869, 4.063, 5.84], [5.218, 3.034, 18.74], [4.868, 2.918, 8.174], [9.285, 6.987, 6.486], [3.149, 9.836, 9.043], [8.405, 8.132, 18.731], [9.59, 3.572, 8.812], [6.321, 9.27, 5.553], [7.449, 2.917, 15.771], [9.541, 9.507, 8.394], [2.044, 0.408, 10.988], [3.066, 2.214, 6.252], [0.544, 4.618, 10.746], [0.346, 6.641, 6.094], [4.911, 4.366, 20.394], [8.274, 4.45, 20.415], [10.133, 8.33, 20.613], [3.148, 0.686, 23.016], [6.705, 0.439, 20.866], [8.397, 9.778, 22.537], [4.886, 9.532, 20.407], [6.646, 7.372, 24.55], [10.226, 1.451, 19.065], [0.861, 3.026, 19.242], [8.4, 5.573, 18.808], [6.723, 1.747, 19.321], [10.147, 5.933, 23.027], [3.143, 4.559, 24.5], [8.4, 3.269, 24.123], [5.673, 6.998, 16.218], [4.898, 8.52, 24.121], [3.561, 5.371, 15.812], [1.398, 7.05, 22.734], [4.896, 1.804, 22.73], [4.898, 7.052, 22.732], [3.145, 9.81, 24.484], [7.365, 1.694, 17.021], [8.38, 9.358, 20.405], [3.022, 2.75, 17.378], [3.165, 0.432, 20.89], [8.262, 0.212, 18.748], [10.153, 5.381, 20.813], [10.146, 7.372, 24.55], [3.147, 5.933, 23.027], [3.206, 3.181, 20.453], [1.538, 4.507, 20.417], [3.123, 7.616, 16.973], [10.122, 0.426, 20.798], [6.646, 5.936, 23.024], [3.237, 1.673, 19.114], [10.151, 2.119, 24.543], [4.625, 5.495, 18.615], [8.397, 8.523, 24.122], [6.569, 5.69, 20.773], [8.402, 4.528, 22.544], [1.401, 1.803, 22.725], [1.393, 9.775, 22.536], [6.594, 3.178, 20.758], [6.65, 9.815, 24.493], [4.936, 0.523, 18.946], [4.903, 9.776, 22.538], [10.152, 4.562, 24.501], [1.389, 9.499, 20.406], [3.147, 2.116, 24.55], [6.644, 8.408, 20.64], [1.477, 5.675, 18.805], [4.893, 4.526, 22.544], [4.897, 3.269, 24.125], [4.834, 8.198, 18.889], [6.648, 4.562, 24.495], [3.074, 7.138, 18.966], [4.449, 4.063, 17.038], [10.077, 6.944, 18.811], [3.082, 8.413, 20.615], [8.396, 7.052, 22.733], [10.149, 0.684, 23.017], [6.647, 2.122, 24.546], [1.398, 8.519, 24.121], [6.647, 0.686, 23.018], [3.15, 7.37, 24.553], [10.147, 9.813, 24.492], [8.399, 1.803, 22.73], [1.305, 8.253, 18.756], [3.21, 5.723, 20.842], [1.4, 3.268, 24.123], [1.398, 4.524, 22.542], [8.627, 3.638, 11.353], [10.209, 6.888, 16.849], [0.577, 3.994, 16.57], [7.638, 1.981, 14.466], [8.254, 8.182, 12.031], [7.644, 2.127, 12.373], [8.638, 2.728, 19.389], [2.296, 5.403, 13.264], [1.568, 0.447, 18.886], [6.582, 7.006, 18.934], [5.586, 0.196, 14.746], [8.085, 9.7, 16.091], [9.949, 1.004, 17.073], [3.531, 8.703, 11.956], [8.545, 4.046, 15.944], [1.111, 8.84, 15.862], [8.121, 7.088, 15.257]]}, "structure_after_r2SCAN": {"cell_angstrom": [10.5, 10.5, 30.0], "elements": "O O Si O O O O O O Si Si O Si Si Si O O O Si O O O Si O O O Si Si O O Si O O O Si O Si O O Si O O O O O Si O Si O Si Si O O Si Si Si O O O O O Si O O O O Si Si O O O O Hf Hf O Hf O O Hf O Hf O O Hf Hf O Hf O Hf O O O O O O Hf O O O O O Hf O Hf O O Hf Hf O O Hf O O O O O O O O O Hf O O O O Hf O O Hf Hf Hf O O Hf O Hf Hf O O O O O Hf O O O Ba O O Lu O Ba O Lu Ba O O Ba O Ba Ba", "tags": "10000100011111010100010000011110100100011101110110011100100100010010101011121212111122212122221111112211112121212221212212112212111122222222112211111111111111111", "positions_angstrom": [[4.969, 4.081, 10.377], [2.27, 1.735, 8.637], [4.449, 5.534, 6.44], [8.019, 7.15, 5.447], [8.524, 3.012, 6.672], [10.347, 1.927, 10.683], [5.318, 6.712, 5.699], [0.569, 9.319, 8.887], [6.514, 10.289, 7.937], [2.974, 0.821, 9.74], [4.126, 7.141, 15.494], [6.121, 8.723, 10.222], [2.27, 2.178, 13.485], [0.555, 0.765, 11.57], [6.81, 8.898, 8.755], [5.65, 2.473, 12.352], [5.598, 1.404, 6.074], [8.353, 9.007, 9.328], [6.651, 0.181, 6.339], [6.735, 7.722, 7.645], [9.37, 0.597, 8.091], [0.844, 1.412, 13.011], [8.494, 4.187, 7.784], [1.124, 5.967, 8.563], [9.398, 8.479, 7.138], [2.342, 7.92, 7.416], [1.857, 1.486, 7.05], [9.908, 3.514, 10.414], [3.056, 2.97, 12.149], [0.085, 7.756, 13.298], [8.323, 0.551, 16.64], [7.057, 4.287, 8.485], [3.172, 1.007, 14.075], [2.818, 5.676, 6.346], [5.484, 4.293, 8.829], [3.636, 7.843, 14.112], [4.62, 2.615, 6.572], [8.17, 0.663, 5.902], [8.886, 5.684, 7.368], [7.054, 9.218, 11.621], [5.998, 9.038, 12.806], [5.639, 3.323, 15.43], [1.88, 10.378, 6.818], [7.556, 0.214, 11.417], [10.396, 7.23, 10.663], [1.039, 6.133, 10.186], [4.791, 5.529, 8.035], [9.953, 8.23, 11.899], [4.299, 1.45, 10.365], [1.972, 9.331, 8.051], [1.638, 6.504, 7.096], [1.752, 3.411, 14.364], [10.327, 9.826, 11.625], [4.482, 2.788, 11.338], [9.27, 1.555, 6.768], [6.573, 7.714, 6.025], [2.413, 6.552, 10.874], [0.367, 1.914, 6.491], [4.869, 4.063, 5.84], [5.088, 3.138, 18.289], [4.868, 2.918, 8.174], [9.285, 6.987, 6.486], [3.149, 9.836, 9.043], [8.279, 8.26, 18.247], [9.59, 3.572, 8.812], [6.321, 9.27, 5.553], [7.241, 3.03, 15.424], [9.541, 9.507, 8.394], [2.032, 0.429, 10.979], [3.066, 2.214, 6.252], [0.574, 4.632, 10.735], [0.346, 6.641, 6.094], [4.787, 4.485, 19.934], [8.138, 4.58, 19.962], [9.997, 8.434, 20.154], [3.013, 0.784, 22.559], [6.575, 0.534, 20.414], [8.262, 9.876, 22.08], [4.756, 9.634, 19.957], [6.511, 7.471, 24.094], [10.095, 1.552, 18.657], [0.705, 3.122, 18.881], [8.305, 5.68, 18.341], [6.596, 1.866, 18.9], [10.012, 6.032, 22.57], [3.008, 4.658, 24.044], [8.266, 3.367, 23.667], [5.666, 7.277, 16.022], [4.764, 8.619, 23.664], [3.732, 5.534, 15.329], [1.264, 7.148, 22.278], [4.761, 1.902, 22.274], [4.763, 7.15, 22.276], [3.01, 9.908, 24.027], [7.218, 1.831, 16.689], [8.235, 9.451, 19.95], [2.794, 2.891, 17.016], [3.018, 0.544, 20.442], [8.17, 0.332, 18.321], [10.015, 5.498, 20.379], [10.011, 7.47, 24.093], [3.012, 6.031, 22.57], [3.082, 3.302, 20.014], [1.403, 4.618, 19.98], [3.011, 7.655, 16.578], [9.996, 0.524, 20.371], [6.512, 6.034, 22.568], [3.089, 1.78, 18.698], [10.016, 2.217, 24.087], [4.459, 5.581, 18.15], [8.262, 8.622, 23.665], [6.432, 5.804, 20.288], [8.267, 4.626, 22.088], [1.266, 1.902, 22.268], [1.258, 9.874, 22.08], [6.456, 3.289, 20.319], [6.515, 9.914, 24.036], [4.792, 0.633, 18.496], [4.768, 9.875, 22.081], [10.017, 4.66, 24.045], [1.255, 9.602, 19.96], [3.012, 2.214, 24.094], [6.508, 8.509, 20.152], [1.322, 5.774, 18.368], [4.758, 4.624, 22.088], [4.762, 3.367, 23.669], [4.672, 8.309, 18.462], [6.513, 4.661, 24.038], [2.935, 7.224, 18.569], [4.265, 4.099, 16.61], [9.943, 7.071, 18.367], [2.942, 8.522, 20.2], [8.261, 7.151, 22.276], [10.014, 0.783, 22.561], [6.512, 2.22, 24.09], [1.263, 8.618, 23.665], [6.512, 0.785, 22.562], [3.015, 7.468, 24.096], [10.012, 9.912, 24.036], [8.264, 1.902, 22.274], [1.189, 8.367, 18.311], [3.081, 5.839, 20.391], [1.265, 3.366, 23.666], [1.263, 4.622, 22.085], [8.624, 3.763, 11.312], [10.114, 6.999, 16.418], [0.196, 4.152, 16.286], [7.68, 2.026, 14.242], [8.306, 8.187, 11.975], [7.664, 2.124, 12.179], [8.516, 2.845, 18.978], [2.066, 5.635, 13.247], [1.423, 0.546, 18.428], [6.436, 7.126, 18.359], [5.471, 0.257, 14.661], [7.979, 9.86, 15.687], [9.818, 1.208, 16.642], [3.719, 8.642, 11.684], [8.182, 4.283, 15.616], [1.096, 9.093, 15.581], [8.032, 7.264, 14.834]]}, "run_times": ["melt and quench of 2 cells with the learned potential PET-MAD, 64 runs (161 atoms): 1,954 to 5,116 s each on 4 vCPUs (AMD EPYC, Intel Xeon).", "r²SCAN relaxation, 128 runs (161 atoms): 110 to 1,022 s each on 16 vCPUs (AMD EPYC, Intel Xeon).", "HSE06 single point, 4 runs (161 atoms): 421 to 685 s each on 16 vCPUs (AMD EPYC, Intel Xeon)."]}